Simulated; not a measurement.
{"formula": "SrRuO3", "space_group": "Pnma", "property": "electric field gradients and quadrupole couplings", "method": {"name": "r²SCAN", "program": "dft", "known_error": "In our tests on 74 crystals, none a known magnet or with a U, 83 quadrupole couplings lay typically 10% from the measured ones, but small ones can be far off, and in four salts with nearly degenerate d orbitals Fe's Mössbauer splittings were mostly 1.6 to 3 times too large."}, "notes": ["The gradients are for atoms at rest. Vzz is the tensor's principal value of largest size. A coupling is the size of eQVzz/h, for the isotope's tabulated quadrupole moment Q (Stone, IAEA, INDC(NDS)-0833, 2021). A site's number counts its element's sites in the structure's order.", "The gradients are those of the magnetic state, whose order, uneven filling of the orbitals or slight distortion can give a site a gradient or an asymmetry that the structure's symmetry forbids. Where it makes a site's atoms differ, the largest is given. An NQR line leaves out the hyperfine field of that order, which would split it.", "The remaining notes are on the crystal's structure and ground state.", "Without a U, r²SCAN can turn an insulating oxide or halide with moments into a metal.", "r²SCAN can give a metal moments that are too large, or that the real one lacks, and can choose the wrong order."], "caution": "Some of these results are doubtful; see the notes after them.", "values": {"sites": {"Sr": {"Vzz_1e21_V_per_m2": -3.8, "asymmetry": 0.96, "isotope": "87Sr", "quadrupole_coupling_size_MHz": 28.1, "highest_NQR_line_MHz": 4.3}, "Ru": {"Vzz_1e21_V_per_m2": null}, "O1": {"Vzz_1e21_V_per_m2": 10.1, "asymmetry": 0.05, "Vzz_axis": "along b (towards a neighbouring Ru)", "isotope": "17O", "quadrupole_coupling_size_MHz": 6.22, "highest_NQR_line_MHz": 1.87}, "O2": {"Vzz_1e21_V_per_m2": 10.1, "asymmetry": 0.04, "Vzz_axis": "towards a neighbouring Ru", "isotope": "17O", "quadrupole_coupling_size_MHz": 6.27, "highest_NQR_line_MHz": 1.88}}}, "structure": {"cell": {"a": 5.543, "b": 7.848, "c": 5.579}, "sites": [["Sr", "4c", 0.0227, 0.25, 0.4968], ["Ru", "4a", 0, 0, 0], ["O", "4c", 0.4957, 0.25, 0.556], ["O", "8d", 0.2206, 0.5291, 0.7208]], "relaxed_in": "r²SCAN", "starting_structure": "a calculated one from the Materials Project"}, "ground_state": {"method": "r²SCAN", "program": "dft", "energy_above_hull_meV_per_atom": 0, "magnetic_order": "ferromagnetic"}, "notes_on_the_results": {"notes": ["In 10²¹ V/m², Vzz comes out as −0.84 (asymmetry 0.49) at Ru. That isn't given as a value, since it changes much with the k-points.", "By Löwdin's projections, O1's p orbital along the axis of Vzz holds 1.49 electrons, and the two across it 1.72 each on average; O2's p orbital along the axis of Vzz holds 1.49 electrons, and the two across it 1.72 each on average. These counts move charge from anions to cations, so they compare only between sites with like neighbours, and to about 0.03 electron. They can explain a change of tens of percent in a gradient, but no smaller one.", "At Sr, a coarser mesh of k-points may change the gradient by up to a quarter, or by 0.04 × 10²¹ V/m² where it is small.", "Where the asymmetry is near 1, Vzz's sign and axis say little.", "The remaining notes are on the crystal's structure and ground state.", "The ground state leaves out spin–orbit coupling, which is strong on Ru, and can change or remove the moments, and with them the order and any gap."]}, "run_times": {"this_property": ["r²SCAN single point with electric field gradients, 2 runs (20 atoms, spin-polarised): 46 s (768 k-points) and 47 s (392 k-points) on 16 vCPUs.", "r²SCAN single point (20 atoms, 392 k-points, spin-polarised): 37 s on 16 vCPUs (AMD EPYC).", "Together these used 35 vCPU-minutes."]}}